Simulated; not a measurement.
{"material": "NiP₃ on GaN(000-1)", "family": "contacts to nitride semiconductors", "design": {"semiconductor": "GaN", "face": "(000-1)", "contact": "NiP3"}, "name": "NiP₃ on GaN(000-1)", "semiconductor": "GaN", "semiconductor_face": "(000-1)", "contact": "NiP3", "contact_structure": "relaxed from COD 1526484", "contact_space_group": "Im-3", "spin": "none, so any magnetic order is left out", "terminating_element": null, "segregated_element": null, "method": "Periodic cells of alternating semiconductor and contact, each with two interfaces and its own orientation of the contact, which takes the strain. The learned potential PET-MAD chose each cell's endings and arrangement. Our DFT code then relaxed all but the semiconductor's middle in r²SCAN (PAW, 480 eV). A barrier joins r²SCAN's Fermi level to the bulk's HSE06 band edges through the electrostatic potential in that middle, with spin–orbit coupling in the valence edge. It is the named face's, and the interface energy is the mean of that face's and the opposite one's. The interface energy is against the bulk semiconductor and the strained contact, whose strain energy is the learned potential's, at the chemical potentials given, which are in the middle of any range that is left free, and against the pure element for any added atoms. That with no reservoir has each cell at the potentials that favour it least, of those that the two crystals allow. A relaxation has settled once its forces are under 0.12 eV/Å and the next step promises under 0.03 eV, or once they are under 0.35 eV/Å and two steps have gained under 0.03 eV.", "check_against_measurements": {"summary": "This method failed its comparison with measurements on such contacts. Against published electron barriers of 13 contacts on GaN and AlN, it was 1.16 eV off (root mean square), though studies of n-type and p-type layers differ by more than that among themselves. Within one study, the difference between two contacts was 1.00 eV off, which is worse than the 0.42 eV of predicting none. AlGaN₂, BN, most compounds and interface energies are unchecked. That comparison came before the search was made to favour stoichiometric faces, and a rerun of most of its cases was still worse than predicting none. The calculated gaps of GaN and AlN are 3.15 and 5.61 eV, against a measured 3.43 (Liu et al., MRS Proceedings) and 6.02 (Physical Review B 82, 075208, 2010). So these values are this method's, and aren't known to be a real contact's.", "properties": {}}, "notes": ["with one cell, the barrier is that of the arrangement found, and another search could give a different one", "on this polar face the barrier is rough, as the potential's slope in the semiconductor's middle is followed in a straight line to the face", "every interface is clean and at 0 K; the search lets the outer 3 to 4 Å of each crystal mix, which for a reactive metal can take up most or all of the contact, as that may be only 11 Å thick", "the search is short and can miss the lowest arrangement, and the barriers have no image lowering or band bending", "the k-mesh is shifted to leave out the zone's centre, so states at a band's very edge aren't sampled; a negative barrier means that the Fermi level lies in the band, and its size is rough", "VASP supplied the band edges' small steps from the k-mesh to the true extrema, and the spin–orbit shift", "in choosing the cells, any more or less N than a stoichiometric face has was priced at whichever end of the semiconductor's range of chemical potentials favours it least", "the search could add or remove outer atoms, so the element that meets the contact needn't be the one that usually ends this face"], "electron_barrier_eV": 0.72, "hole_barrier_eV": 2.43, "hse06_band_gap_eV": 3.15, "interface_energy_J_per_m2": 1.75, "interface_energy_with_no_reservoir_J_per_m2": 1.85, "values_are": "means over the cells", "cells_without_a_result": 0, "barrier_standard_error_eV": 0.27, "barrier_standard_error_is": "from the 0.27 eV by which such a contact's cells usually scatter", "chemical_potentials_against_the_elements_eV": {"Ga": -0.65, "N": -0.65, "Ni": -0.67, "P": -0.22}, "cells": [{"contact_face": "(211)", "contact_strains_percent": [0.2, -5.5], "area_angstrom2": 70.4, "formula": "Ga72N72Ni17P47", "electron_barrier_eV": 0.72, "hole_barrier_eV": 2.43, "interface_energy_J_per_m2": 1.75, "rough_electron_barrier_at_the_opposite_face_eV": 0.97, "k_mesh": [4, 2, 1], "largest_force_eV_per_angstrom": 0.091, "relaxation_settled": true, "thickest_mixed_layer_angstrom": 0.0, "contact_atoms": 64, "contact_atoms_over_3.6_angstrom_from_the_semiconductors": 42, "structure_from_the_learned_potential": {"lattice_angstrom": [[6.377, 0.0, 0.0], [0.0, 11.045, 0.0], [-1.597, -2.023, 36.836]], "species": ["P", "P", "P", "P", "Ni", "Ni", "P", "P", "P", "P", "P", "Ni", "Ni", "P", "P", "P", "Ni", "P", "N", "Ga", "Ga", "Ga", "Ga", "Ga", "Ga", "Ga", "Ga", "N", "N", "N", "N", "N", "N", "N", "Ga", "Ga", "Ga", "Ga", "N", "Ga", "Ga", "Ga", "N", "N", "N", "N", "N", "N", "N", "Ga", "Ga", "Ga", "Ga", "Ga", "Ga", "Ga", "Ga", "Ga", "N", "N", "N", "N", "N", "N", "N", "N", "Ga", "Ga", "Ga", "Ga", "Ga", "Ga", "Ga", "Ga", "N", "N", "N", "N", "N", "N", "N", "N", "Ga", "Ga", "Ga", "Ga", "Ga", "Ga", "Ga", "Ga", "N", "N", "N", "N", "N", "N", "N", "N", "Ga", "Ga", "Ga", "Ga", "Ga", "Ga", "Ga", "Ga", "N", "N", "N", "N", "N", "N", "N", "N", "Ga", "Ga", "Ga", "Ga", "Ga", "Ga", "Ga", "Ga", "N", "N", "N", "N", "N", "N", "N", "N", "Ga", "Ga", "Ga", "Ga", "Ga", "Ga", "Ga", "Ga", "N", "N", "N", "N", "N", "N", "N", "N", "Ga", "Ga", "Ga", "Ga", "Ga", "Ga", "Ga", "Ga", "N", "N", "N", "N", "N", "N", "N", "N", "P", "P", "P", "P", "P", "Ni", "P", "P", "Ni", "P", "Ni", "Ni", "P", "P", "P", "P", "Ni", "Ni", "P", "P", "P", "P", "P", "P", "P", "Ni", "Ni", "P", "P", "P", "P", "P", "P", "P", "Ni", "Ni", "P", "P", "P", "P", "P", "P", "Ni", "Ni", "P", "P"], "cartesian_positions_angstrom": [[6.435, 2.069, -15.697], [2.527, 6.71, -15.326], [4.635, 4.796, -15.197], [1.304, 0.466, -14.718], [0.365, 9.46, -14.639], [0.178, 4.019, -14.522], [5.612, 7.535, -14.294], [2.088, 3.193, -13.872], [4.346, 1.144, -13.848], [3.521, 4.735, -13.245], [0.38, 5.907, -13.173], [2.453, 6.698, -13.14], [3.614, 10.215, -13.022], [5.792, 10.743, -13.031], [5.114, 3.051, -12.991], [1.839, 8.923, -12.96], [2.364, 1.307, -12.981], [4.109, 8.091, -12.839], [1.552, 0.887, -10.068], [-0.046, 11.022, -10.672], [6.382, 5.551, -10.742], [4.85, 2.769, -10.63], [1.586, 8.33, -10.638], [3.178, 5.537, -10.687], [4.747, 8.268, -10.583], [1.664, 2.691, -10.834], [3.164, 0.012, -10.768], [3.208, 3.678, -10.109], [0.1, 3.698, -10.116], [4.764, 0.932, -10.054], [1.591, 6.467, -10.061], [6.339, 9.19, -10.028], [4.784, 6.402, -10.043], [3.175, 9.233, -9.984], [4.773, 0.92, -8.085], [6.418, 3.686, -8.121], [3.191, 3.675, -8.113], [-0.014, 9.198, -8.054], [1.608, 2.751, -7.48], [1.595, 6.447, -8.08], [4.785, 6.42, -8.07], [3.179, 9.215, -8.044], [3.182, 0.012, -7.451], [4.803, 2.774, -7.502], [3.182, 5.51, -7.474], [4.772, 8.266, -7.456], [1.584, 8.281, -7.451], [6.366, 11.042, -7.463], [0.009, 5.513, -7.47], [1.585, 0.91, -8.091], [0.004, 5.517, -5.503], [1.591, 8.282, -5.49], [-0.003, 0.002, -5.497], [1.599, 2.76, -5.51], [3.188, 5.516, -5.504], [4.78, 8.277, -5.492], [3.187, 0.006, -5.492], [4.79, 2.767, -5.521], [4.783, 6.435, -4.878], [6.372, 9.204, -4.874], [4.782, 0.928, -4.879], [6.382, 3.678, -4.881], [1.595, 6.438, -4.876], [3.187, 9.205, -4.875], [1.59, 0.922, -4.875], [3.193, 3.676, -4.883], [4.783, 6.443, -2.917], [6.377, 9.204, -2.917], [4.783, 0.92, -2.917], [6.377, 3.682, -2.917], [1.594, 6.443, -2.917], [3.188, 9.204, -2.917], [1.594, 0.92, -2.917], [3.188, 3.682, -2.917], [0.0, 5.522, -2.277], [1.594, 8.284, -2.277], [0.0, 0.0, -2.277], [1.594, 2.761, -2.277], [3.188, 5.522, -2.277], [4.783, 8.284, -2.277], [3.188, 0.0, -2.277], [4.783, 2.761, -2.277], [0.0, 5.522, -0.32], [1.594, 8.284, -0.32], [0.0, 0.0, -0.32], [1.594, 2.761, -0.32], [3.188, 5.522, -0.32], [4.783, 8.284, -0.32], [3.188, 0.0, -0.32], [4.783, 2.761, -0.32], [4.783, 6.443, 0.32], [6.377, 9.204, 0.32], [4.783, 0.92, 0.32], [6.377, 3.682, 0.32], [1.594, 6.443, 0.32], [3.188, 9.204, 0.32], [1.594, 0.92, 0.32], [3.188, 3.682, 0.32], [4.783, 6.443, 2.277], [6.377, 9.204, 2.277], [4.783, 0.92, 2.277], [6.377, 3.682, 2.277], [1.594, 6.443, 2.277], [3.188, 9.204, 2.277], [1.594, 0.92, 2.277], [3.188, 3.682, 2.277], [0.0, 5.522, 2.917], [1.594, 8.284, 2.917], [0.0, 0.0, 2.917], [1.594, 2.761, 2.917], [3.188, 5.522, 2.917], [4.783, 8.284, 2.917], [3.188, 0.0, 2.917], [4.783, 2.761, 2.917], [-0.001, 5.528, 4.856], [1.594, 8.301, 4.863], [0.004, -0.004, 4.873], [1.592, 2.751, 4.857], [3.186, 5.529, 4.852], [4.789, 8.292, 4.868], [3.189, 0.001, 4.871], [4.782, 2.76, 4.856], [4.779, 6.443, 5.513], [6.378, 9.198, 5.549], [4.785, 0.924, 5.501], [6.377, 3.688, 5.493], [1.592, 6.457, 5.502], [3.193, 9.199, 5.531], [1.596, 0.918, 5.522], [3.183, 3.689, 5.487], [3.164, 3.683, 7.411], [0.008, 3.681, 7.42], [1.594, 6.493, 7.425], [4.77, 6.454, 7.442], [4.802, 0.907, 7.446], [3.204, 9.198, 7.481], [0.006, 9.219, 7.52], [1.582, 0.898, 7.485], [3.212, 11.031, 8.087], [4.766, 2.794, 8.048], [6.362, 11.048, 8.134], [1.591, 2.777, 8.086], [0.013, 5.543, 8.067], [3.156, 5.532, 8.085], [4.778, 8.247, 8.166], [1.623, 8.285, 8.185], [4.751, 2.736, 9.958], [0.034, 5.524, 9.957], [3.223, 0.112, 10.022], [3.09, 5.527, 9.982], [1.579, 2.65, 10.028], [4.886, 8.261, 10.113], [1.559, 8.381, 10.153], [6.374, 11.046, 10.182], [1.613, 0.887, 10.59], [4.792, 1.005, 10.699], [0.014, 3.692, 10.606], [-0.007, 9.207, 10.732], [3.114, 3.72, 10.707], [3.289, 9.187, 10.835], [4.746, 6.238, 10.714], [1.559, 6.488, 10.846], [6.124, 3.726, 12.316], [3.53, 9.494, 12.476], [4.777, 5.576, 12.317], [3.281, 3.8, 12.454], [1.406, 6.495, 12.622], [4.742, 1.985, 12.658], [3.079, 0.546, 12.944], [5.48, 8.97, 13.489], [1.399, 4.488, 13.681], [2.141, 8.344, 13.798], [5.871, 6.762, 13.653], [0.796, 10.226, 14.256], [6.017, 1.151, 14.265], [2.776, 11.001, 14.927], [1.018, 2.731, 15.116], [4.431, 9.085, 15.544], [2.87, 1.878, 15.962], [2.984, 7.401, 15.836], [1.926, 5.414, 15.757], [4.682, 5.87, 15.324], [4.901, 1.179, 16.222], [0.618, 10.252, 16.478], [3.117, 3.837, 16.868], [6.12, 2.851, 17.032], [1.827, 8.631, 17.366], [5.028, 4.75, 17.416], [5.037, 10.253, 17.448], [1.818, 0.789, 17.516], [3.921, 6.675, 17.741], [6.096, 7.467, 15.713], [0.676, 5.543, 17.67], [3.035, 10.242, 18.379], [5.169, 8.294, 18.579], [1.878, 3.911, 18.706], [0.786, 7.49, 19.02], [0.736, 1.98, 19.019], [6.021, 11.088, 19.266], [2.717, 6.686, 19.611], [4.896, 4.685, 19.648], [0.886, 9.454, 20.207], [3.954, 8.275, 20.484], [6.04, 3.091, 20.632], [2.881, 10.25, 20.667], [2.925, 4.71, 20.598], [6.143, 6.293, 20.579], [1.759, 1.149, 20.878]]}, "structure_relaxed_in_r2scan": {"lattice_angstrom": [[6.377, 0.0, 0.0], [0.0, 11.045, 0.0], [-1.683, -1.936, 36.886]], "species": ["P", "P", "P", "P", "Ni", "Ni", "P", "P", "P", "P", "P", "Ni", "Ni", "P", "P", "P", "Ni", "P", "N", "Ga", "Ga", "Ga", "Ga", "Ga", "Ga", "Ga", "Ga", "N", "N", "N", "N", "N", "N", "N", "Ga", "Ga", "Ga", "Ga", "N", "Ga", "Ga", "Ga", "N", "N", "N", "N", "N", "N", "N", "Ga", "Ga", "Ga", "Ga", "Ga", "Ga", "Ga", "Ga", "Ga", "N", "N", "N", "N", "N", "N", "N", "N", "Ga", "Ga", "Ga", "Ga", "Ga", "Ga", "Ga", "Ga", "N", "N", "N", "N", "N", "N", "N", "N", "Ga", "Ga", "Ga", "Ga", "Ga", "Ga", "Ga", "Ga", "N", "N", "N", "N", "N", "N", "N", "N", "Ga", "Ga", "Ga", "Ga", "Ga", "Ga", "Ga", "Ga", "N", "N", "N", "N", "N", "N", "N", "N", "Ga", "Ga", "Ga", "Ga", "Ga", "Ga", "Ga", "Ga", "N", "N", "N", "N", "N", "N", "N", "N", "Ga", "Ga", "Ga", "Ga", "Ga", "Ga", "Ga", "Ga", "N", "N", "N", "N", "N", "N", "N", "N", "Ga", "Ga", "Ga", "Ga", "Ga", "Ga", "Ga", "Ga", "N", "N", "N", "N", "N", "N", "N", "N", "P", "P", "P", "P", "P", "Ni", "P", "P", "Ni", "P", "Ni", "Ni", "P", "P", "P", "P", "Ni", "Ni", "P", "P", "P", "P", "P", "P", "P", "Ni", "Ni", "P", "P", "P", "P", "P", "P", "P", "Ni", "Ni", "P", "P", "P", "P", "P", "P", "Ni", "Ni", "P", "P"], "cartesian_positions_angstrom": [[6.56, 1.994, -15.768], [2.668, 6.636, -15.335], [4.798, 4.718, -15.318], [1.428, 0.404, -14.75], [0.473, 9.408, -14.636], [0.32, 3.95, -14.605], [5.713, 7.486, -14.328], [2.238, 3.133, -14.023], [4.437, 1.074, -13.881], [3.697, 4.647, -13.405], [0.47, 5.808, -13.192], [2.615, 6.537, -13.128], [3.638, 10.142, -12.982], [5.797, 10.659, -13.036], [5.249, 2.988, -13.023], [1.91, 8.746, -12.946], [2.467, 1.287, -13.021], [4.193, 8.048, -12.857], [1.539, 0.88, -10.04], [-0.053, 11.029, -10.684], [6.392, 5.55, -10.758], [4.86, 2.77, -10.669], [1.581, 8.342, -10.636], [3.154, 5.576, -10.74], [4.749, 8.262, -10.586], [1.697, 2.662, -10.88], [3.146, 0.028, -10.799], [3.225, 3.703, -10.135], [0.116, 3.693, -10.132], [4.754, 0.937, -10.054], [1.574, 6.484, -10.035], [6.334, 9.2, -10.014], [4.784, 6.396, -10.04], [3.182, 9.237, -9.981], [4.77, 0.923, -8.102], [6.426, 3.685, -8.153], [3.197, 3.684, -8.151], [-0.015, 9.204, -8.059], [1.618, 2.758, -7.479], [1.589, 6.451, -8.085], [4.784, 6.415, -8.085], [3.182, 9.22, -8.056], [3.183, 0.015, -7.44], [4.806, 2.78, -7.503], [3.18, 5.512, -7.468], [4.774, 8.264, -7.446], [1.585, 8.288, -7.439], [6.36, 11.047, -7.446], [0.007, 5.509, -7.462], [1.581, 0.911, -8.098], [0.003, 5.515, -5.509], [1.591, 8.284, -5.493], [-0.006, 0.006, -5.498], [1.602, 2.764, -5.521], [3.187, 5.516, -5.512], [4.78, 8.277, -5.497], [3.187, 0.01, -5.496], [4.792, 2.771, -5.533], [4.783, 6.435, -4.87], [6.372, 9.206, -4.864], [4.782, 0.934, -4.87], [6.384, 3.678, -4.874], [1.595, 6.44, -4.869], [3.188, 9.207, -4.866], [1.591, 0.926, -4.868], [3.196, 3.679, -4.875], [4.783, 6.443, -2.917], [6.377, 9.204, -2.917], [4.783, 0.92, -2.917], [6.377, 3.682, -2.917], [1.594, 6.443, -2.917], [3.188, 9.204, -2.917], [1.594, 0.92, -2.917], [3.188, 3.682, -2.917], [0.0, 5.522, -2.277], [1.594, 8.284, -2.277], [0.0, 0.0, -2.277], [1.594, 2.761, -2.277], [3.188, 5.522, -2.277], [4.783, 8.284, -2.277], [3.188, 0.0, -2.277], [4.783, 2.761, -2.277], [0.0, 5.522, -0.32], [1.594, 8.284, -0.32], [0.0, 0.0, -0.32], [1.594, 2.761, -0.32], [3.188, 5.522, -0.32], [4.783, 8.284, -0.32], [3.188, 0.0, -0.32], [4.783, 2.761, -0.32], [4.783, 6.443, 0.32], [6.377, 9.204, 0.32], [4.783, 0.92, 0.32], [6.377, 3.682, 0.32], [1.594, 6.443, 0.32], [3.188, 9.204, 0.32], [1.594, 0.92, 0.32], [3.188, 3.682, 0.32], [4.783, 6.443, 2.277], [6.377, 9.204, 2.277], [4.783, 0.92, 2.277], [6.377, 3.682, 2.277], [1.594, 6.443, 2.277], [3.188, 9.204, 2.277], [1.594, 0.92, 2.277], [3.188, 3.682, 2.277], [0.0, 5.522, 2.917], [1.594, 8.284, 2.917], [0.0, 0.0, 2.917], [1.594, 2.761, 2.917], [3.188, 5.522, 2.917], [4.783, 8.284, 2.917], [3.188, 0.0, 2.917], [4.783, 2.761, 2.917], [-0.003, 5.525, 4.862], [1.592, 8.298, 4.869], [0.004, -0.006, 4.882], [1.591, 2.75, 4.863], [3.184, 5.527, 4.86], [4.79, 8.29, 4.874], [3.189, -0.0, 4.878], [4.78, 2.759, 4.862], [4.778, 6.441, 5.509], [6.379, 9.196, 5.548], [4.785, 0.924, 5.496], [6.376, 3.685, 5.493], [1.591, 6.454, 5.494], [3.194, 9.197, 5.52], [1.596, 0.92, 5.52], [3.181, 3.687, 5.488], [3.161, 3.675, 7.424], [0.002, 3.674, 7.431], [1.591, 6.485, 7.427], [4.769, 6.449, 7.449], [4.805, 0.907, 7.449], [3.208, 9.189, 7.478], [0.006, 9.214, 7.536], [1.583, 0.898, 7.494], [3.214, 11.026, 8.068], [4.765, 2.785, 8.05], [6.366, 11.048, 8.117], [1.585, 2.772, 8.098], [0.012, 5.534, 8.064], [3.154, 5.527, 8.068], [4.78, 8.245, 8.163], [1.628, 8.28, 8.172], [4.746, 2.722, 9.981], [0.022, 5.516, 9.966], [3.245, 0.095, 10.01], [3.081, 5.524, 9.975], [1.57, 2.662, 10.064], [4.888, 8.252, 10.134], [1.564, 8.37, 10.155], [6.376, 11.049, 10.188], [1.635, 0.88, 10.588], [4.792, 0.988, 10.692], [-0.015, 3.69, 10.636], [0.003, 9.212, 10.691], [3.119, 3.719, 10.681], [3.296, 9.208, 10.812], [4.732, 6.256, 10.671], [1.55, 6.477, 10.818], [6.077, 3.763, 12.367], [3.479, 9.554, 12.472], [4.74, 5.633, 12.318], [3.278, 3.812, 12.451], [1.346, 6.477, 12.619], [4.649, 2.063, 12.693], [2.763, 0.561, 12.877], [5.426, 9.14, 13.558], [1.418, 4.441, 13.665], [2.093, 8.342, 13.756], [5.802, 6.98, 13.514], [0.84, 10.356, 14.21], [5.994, 1.218, 14.278], [2.817, 11.061, 14.92], [1.037, 2.762, 15.101], [4.18, 9.36, 15.484], [2.875, 1.897, 15.987], [3.061, 7.485, 15.831], [1.77, 5.594, 15.771], [4.714, 5.996, 15.269], [4.911, 1.231, 16.243], [0.629, 10.245, 16.421], [3.17, 3.843, 16.878], [6.138, 2.887, 17.069], [1.841, 8.641, 17.344], [5.055, 4.768, 17.459], [5.058, 10.265, 17.403], [1.839, 0.785, 17.511], [3.976, 6.694, 17.697], [6.501, 7.169, 15.544], [0.739, 5.511, 17.778], [3.067, 10.248, 18.361], [5.215, 8.302, 18.547], [1.945, 3.891, 18.742], [0.816, 7.515, 19.028], [0.761, 1.987, 19.012], [6.062, 11.097, 19.245], [2.762, 6.723, 19.596], [4.945, 4.721, 19.68], [0.928, 9.472, 20.233], [4.021, 8.302, 20.477], [6.105, 3.123, 20.624], [2.924, 10.262, 20.655], [2.972, 4.752, 20.611], [6.182, 6.33, 20.637], [1.829, 1.153, 20.818]]}}], "notes_on_the_results": {"notes": ["the search could add or remove atoms at the chemical potentials given, as if from a reservoir, and the interface energy includes what that gained; had the two crystals been their only source, with pure elements left over, the same cells would give 1.85 J/m², or less if those elements reacted in turn"]}, "run_times": ["structure search with the learned potential PET-MAD (208 atoms): 838 s on 16 vCPUs (Intel Xeon).", "r²SCAN relaxation in our DFT code (208 atoms): 798 s on 16 vCPUs (AMD EPYC).", "r²SCAN single point in our DFT code (208 atoms): 2,748 s on 16 vCPUs (Intel Xeon)."]}